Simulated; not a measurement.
{"formula": "Ba2IrSbN", "space_group": "P4/mmm", "property": "electric field gradients and quadrupole couplings", "method": {"name": "r²SCAN+rVV10", "program": "dft", "known_error": "These runs use's own PAW data, which differ from the ground state's."}, "notes": ["The gradients are for atoms at rest. Vzz is the tensor's principal value of largest size. A coupling is the size of eQVzz/h, for the isotope's tabulated quadrupole moment Q (Stone, IAEA, INDC(NDS)-0833, 2021).", "Spin–orbit coupling is left out, which can move the gradients at and beside Ir and Sb. In our tests it moved some heavy elements' by next to nothing, and Bi's in Bi₂Se₃ by over half."], "caution": "Some of these results are doubtful; see the notes after them.", "structure": {"cell": {"a": 6.064, "c": 3.709}, "sites": [["Ba", "2e", 0, 0.5, 0.5], ["Ir", "1a", 0, 0, 0], ["Sb", "1c", 0.5, 0.5, 0], ["N", "1b", 0, 0, 0.5]], "relaxed_in": "r²SCAN+rVV10", "starting_structure": "a calculated one from the Alexandria database"}, "values": {"sites": {"Ba": {"Vzz_1e21_V_per_m2": 12.5, "asymmetry": 0.25, "isotope": "137Ba", "quadrupole_coupling_size_MHz": 71.1, "highest_NQR_line_MHz": 35.9}, "Ir": {"Vzz_1e21_V_per_m2": -65.0, "asymmetry": 0.0, "Vzz_axis": "along c (towards a neighbouring N)", "isotope": "191Ir", "quadrupole_coupling_size_MHz": 1282, "highest_NQR_line_MHz": 641}, "Sb": {"Vzz_1e21_V_per_m2": 44.4, "asymmetry": 0.0, "isotope": "121Sb", "quadrupole_coupling_size_MHz": 583, "highest_NQR_line_MHz": 175}, "N": {"Vzz_1e21_V_per_m2": -6.23, "asymmetry": 0.0, "isotope": "14N", "quadrupole_coupling_size_MHz": 3.08, "highest_NQR_line_MHz": 2.31}}}, "ground_state": {"method": "r²SCAN+rVV10", "program": "dft", "energy_above_hull_meV_per_atom": 70, "magnetic_order": "none"}, "notes_on_the_results": {"notes": ["By Löwdin's projections in the DFT code, Ir's d orbitals hold 7.73 electrons, and dxy + dx²−y² − (dxz + dyz)/2 − dz² is +1.08, with z along the axis of Vzz. These counts move charge from anions to cations, so they compare only between sites with like neighbours, and to about 0.03 electron. A positive imbalance makes Vzz more positive, but uneven p orbitals, which aren't counted, often outweigh it.", "The gradient at Ir is less sure than the known error says.", "At Ba, Sb and N, a coarser mesh of k-points may change the gradient by up to a quarter, or by 0.04 × 10²¹ V/m² where it is small."]}, "run_times": {"this_property": ["r²SCAN+rVV10 single point with electric field gradients (5 atoms, 2,904 k-points): 16 s on 4 vCPUs (Intel Xeon).", "r²SCAN+rVV10 single point with electric field gradients on a coarser k-mesh as a check (5 atoms, 1,408 k-points): 33 s on 4 vCPUs (Intel Xeon).", "r²SCAN+rVV10 single point (5 atoms, 648 k-points): 9 s on 4 vCPUs (AMD EPYC).", "Together these used 3.9 vCPU-minutes."]}}